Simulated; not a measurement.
{"formula": "BaCuGa6", "space_group": "P4/mmm", "property": "optical response and colour of a metal", "method": {"name": "r²SCAN", "program": "dft", "known_error": "In our tests on 21 metals, its reflectance near 633 nm missed the measured one by 4 percentage points in the median, but by 19 to 28 in copper, TiN and AuAl₂, and in an earlier test by 38 in VN."}, "notes": ["The spectrum is that of independent particles, without local fields or spin–orbit coupling. The free electrons' damping isn't calculated, but taken as 0.1 eV. The transitions between bands are smeared by 0.1 eV, and their lifetimes, which would smooth peaks and dips, are left out.", "A reflectance is a flat surface's at normal incidence, and the colour is that of its mirror reflection in daylight. They and ε are means over polarisations. The film is free-standing and has that mean ε, and the sunlight is AM1.5G. The sphere is far smaller than the wavelength, and a value for a range is a mean over photon energy. The dip is the lowest clear local minimum from 390 to 750 nm, and its place is only rough.", "The lowest plasmon is taken as the first energy at which ε₁ rises through zero with an ε₂ under 2, or under 5 if that zero is sharp. The strongest peak of energy loss can lie far higher. Over 8 eV ε₁ often grazes zero, so the plasmon can be many eV wide, and another zero could have counted. Its energy hasn't been tested against measurement."], "values": {"unscreened_plasma_energy_of_free_electrons_eV": 5.02, "least_unscreened_plasma_energy_over_polarisations_eV": 3.61, "polarisation_of_plasmon_and_onset": "across c", "lowest_plasmon_eV": 12.55, "interband_onset_eV": null, "reflectance_percent": {"450 nm": 61, "550 nm": 57, "633 nm": 56, "650 nm": 57}, "permittivity_at_633_nm": {"ε1": -2.6, "ε2": 21}, "dip_in_reflectance": {"wavelength_nm": 630, "reflectance_percent": 56}, "interband_ε2": {"0.5 eV": 97, "0.75 eV": 37, "1 eV": 32, "1.25 eV": 33, "1.5 eV": 23, "2 eV": 20, "3 eV": 20, "5 eV": 5.5}, "plasmonic_quality_−ε1/ε2_at_633_nm": 0.12, "colour_CIELAB": {"L*": 80, "a*": 0, "b*": -3, "C*": 3}, "sunlight_absorbed_by_an_opaque_piece_percent": 35, "daylight_through_a_10_nm_film_percent": 21, "width_of_hyperbolic_range_eV": 0.0, "absorption_of_a_small_sphere_in_water_um2_per_um3": {"400 to 700 nm": 12, "700 to 1350 nm": 4.6}, "mean_interband_ε2_from_800_to_2500_nm": 38}, "structure": {"cell": {"a": 4.46, "c": 7.933}, "sites": [["Ba", "1a", 0, 0, 0], ["Cu", "1b", 0, 0, 0.5], ["Ga", "2h", 0.5, 0.5, 0.1623], ["Ga", "4i", 0, 0.5, 0.3372]], "relaxed_in": "r²SCAN", "starting_structure": "a calculated one from the Alexandria database"}, "ground_state": {"method": "r²SCAN", "program": "dft", "energy_above_hull_meV_per_atom": 2, "magnetic_order": "none"}, "notes_on_the_results": {"notes": ["The free electrons' plasma energy is 5.02 eV (5.6 across c and 3.6 along c). The plasmon is given for light polarised across c, where the crystal conducts best. With the transitions between bands, the lowest plasmon lies at 12.55 eV, where that polarisation's ε₁ rises through zero and ε₂, with the free electrons' part, is 0.43.", "For light polarised across c, the ε₂ of the transitions between bands is already over 1 at 0.3 eV, the lowest energy that is looked at, so no onset is given. A clear window, in which it stays under 1 just above the plasmon, is looked for only where the plasmon lies under 5 eV.", "At 633 nm, by axis, ε is −7.0 + 24i across c and 6.2 + 15i along c. Depending on the polarisation, it reflects 62% across c and 44% along c, a contrast of 18 points.", "The absorption of a small sphere of it in water has no strong, clear peak between 0.5 and 5 eV, but rises to 80 μm² per μm³ by 5 eV. The sphere's plasmon needs ε₁ near −3.5 and a small ε₂.", "From 1.71 eV to 2.94 eV, ε₁ is negative for one polarisation and positive for another, and that is the widest of several such stretches. But to count as hyperbolic it has to be larger in size than ε₂ in both, and no such range is 0.05 eV wide. Within that stretch it comes nearest at 2.47 eV, where ε is −8.8 + 22i across c and 9.9 + 24i along c."]}, "run_times": {"this_property": ["r²SCAN single point with independent-particle optics (8 atoms, 384 k-points, 51 empty bands, k·p interpolation between the k-points): 14 min on 4 vCPUs (AMD EPYC)."]}}